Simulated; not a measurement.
{"formula": "Rb2BrF6", "space_group": "C2/m", "property": "magnetic ground state among collinear orders", "method": {"name": "r²SCAN", "program": "dft", "known_error": "On insulators without a U in our tests, it told rightly whether a magnet has a net moment or is an antiferromagnet in 124 of 135, missed measured ordered moments by 0.4 μB on average, and gave an order to 9 of 22 that really have none. Its competing phases and elements may have used any of our builds. Put on one zero, their energies agreed within 0.13 meV per atom in nine of ten, but about one magnetic run in fifty ended in another state."}, "notes": ["The moments are spins alone, and a site's is that within a sphere whose radius is about 0.4 of its atom's shortest bond.", "A label such as F1 counts that element's sites, in the structure's order."], "caution": "Some of these results are doubtful; see the notes after them.", "structure": {"cell": {"a": 11.327, "b": 5.76, "c": 4.737, "beta": 89.44}, "sites": [["Rb", "4i", 0.3236, 0, 0.7172], ["Br", "2a", 0, 0, 0], ["F", "4i", 0.1883, 0, 0.2225], ["F", "8j", 0.0689, 0.2356, 0.7757]], "relaxed_in": "r²SCAN", "starting_structure": "a calculated one from the Alexandria database"}, "values": {"magnetic_order": "antiferromagnetic", "kind_of_order_is_decided_in_this_method": true, "net_moment_μB_per_formula_unit": 0.0, "site_moments_μB": {"Br": [0.23, -0.23], "F1": [0.24, -0.24]}, "list_of_orders": [{"order": "the ground state's order (spins opposed in all of the F1–F1 pairs at 3.83 Å, all at 4.15 Å and none of the Br–F1 pairs at 4.24 Å)", "energy_meV_per_magnetic_atom": -1.0}, {"order": "spins opposed in all of the F1–F1 pairs at 3.83 Å, none at 4.15 Å and all of the Br–F1 pairs at 4.24 Å", "energy_meV_per_magnetic_atom": -0.9}, {"order": "spins opposed in half of the F1–F1 pairs at 3.83 Å, half at 4.15 Å and none of the Br–F1 pairs at 4.24 Å", "energy_meV_per_magnetic_atom": -0.5}, {"order": "parallel spins", "energy_meV_per_magnetic_atom": 0}]}, "ground_state": {"method": "r²SCAN", "program": "dft", "energy_above_hull_meV_per_atom": 54}, "notes_on_the_results": {"notes": ["By their coarse meshes of k-points, the list's energies can be several meV off.", "Spins are parallel out to 2.39 Å, and opposed in all of the F1–F1 pairs at 3.83 Å and in all at 4.15 Å. The spins form alternating (010) layers, 2.9 Å apart.", "This is the lowest state found from 14 collinear starts. The list's distances and energies, per magnetic atom, are from rougher runs with fewer k-points, on the structure relaxed from parallel spins. With the full k-points, and relaxed only where that promised a gain, this state lies 1.0 meV per magnetic atom below parallel spins. Relaxing this order promised next to no gain, so its structure is the one to which the parallel start relaxed. The list leaves out further states, from −0.5 up. The atoms that count as magnetic here are all of the Br and 1/3 of the F.", "Where a spin is spread over several atoms, as here, the gap in r²SCAN was typically about half of HSE06's in our tests."]}}